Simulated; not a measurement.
{"formula": "HfRu4Al3", "space_group": "Pmmm", "property": "Mössbauer parameters", "of": {"nucleus": "99Ru"}, "method": {"name": "r²SCAN", "program": "dft", "known_error": "In our tests its isomer shifts missed 11 measured ones by 0.06 mm/s on average, of a range of 1.9."}, "notes": ["The parameters are for atoms at rest. Velocities are for the γ ray of 89.4 keV. The coupling is eQVzz, for the excited level's tabulated quadrupole moment Q of +231 mb (Stone, IAEA, INDC(NDS)-0833, 2021). A site's number counts its element's sites in the structure's order.", "The isomer shift is against Ru metal, from the density at the nucleus by a straight line that is fitted to the measured shifts of 11 sites. Four of those are complex ions, which we calculated in salts of our own choice. We haven't compared this nucleus's calculated couplings with measured ones.", "Spin–orbit coupling is left out, which can move the gradients at and beside Hf. In our tests it moved some heavy elements' by next to nothing, and Bi's in Bi₂Se₃ by over half.", "Where the asymmetry is near 1, the signs and Vzz's axis say little."], "values": {"sites": {"Ru1": {"isomer_shift_mm_per_s": -0.24, "quadrupole_coupling_mm_per_s": 0.53, "Vzz_1e21_V_per_m2": 6.82, "asymmetry": 0.9, "Vzz_axis": "along b"}, "Ru2": {"isomer_shift_mm_per_s": -0.43, "quadrupole_coupling_mm_per_s": -0.12, "Vzz_1e21_V_per_m2": -1.49, "asymmetry": 0.75, "Vzz_axis": "along b"}, "Ru3": {"isomer_shift_mm_per_s": -0.36, "quadrupole_coupling_mm_per_s": -0.22, "Vzz_1e21_V_per_m2": -2.84, "asymmetry": 0.09, "Vzz_axis": "along b"}}, "mean_isomer_shift_mm_per_s": -0.35}, "structure": {"cell": {"a": 3.094, "b": 4.296, "c": 8.553}, "sites": [["Hf", "1a", 0, 0, 0], ["Ru", "1f", 0.5, 0.5, 0], ["Ru", "1h", 0.5, 0.5, 0.5], ["Ru", "2s", 0.5, 0, 0.2601], ["Al", "1c", 0, 0, 0.5], ["Al", "2r", 0, 0.5, 0.256]], "relaxed_in": "r²SCAN", "starting_structure": "a calculated one from the Alexandria database"}, "ground_state": {"method": "r²SCAN", "program": "dft", "energy_above_hull_meV_per_atom": 18, "magnetic_order": "none"}, "notes_on_the_results": {"notes": ["By Löwdin's projections, Ru1's d orbitals hold 7.52 electrons, and dxy + dx²−y² − (dxz + dyz)/2 − dz² is +0.02, with z along the axis of Vzz; Ru2's d orbitals hold 7.59 electrons, and dxy + dx²−y² − (dxz + dyz)/2 − dz² is 0.00, with z along the axis of Vzz; Ru3's d orbitals hold 7.57 electrons, and dxy + dx²−y² − (dxz + dyz)/2 − dz² is −0.01, with z along the axis of Vzz. These counts move charge from anions to cations, so they compare only between sites with like neighbours, and to about 0.03 electron. A positive imbalance makes Vzz more positive, but uneven p orbitals, which aren't counted, often outweigh it."]}, "run_times": {"this_property": ["r²SCAN single point with electric field gradients, 2 runs (8 atoms): 15 s (1,650 k-points) and 43 s (3,458 k-points) on 16 vCPUs.", "r²SCAN single point (8 atoms, 704 k-points): 28 s on 4 vCPUs (AMD EPYC).", "Together these used 17 vCPU-minutes."]}}